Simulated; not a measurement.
{"property": "binding of a point defect to a dislocation", "host": "InP", "host_structure": "zinc-blende", "dislocation": "90° Shockley partial", "burgers_vector": "1/6⟨112⟩, 2.41 Å long", "line": "⟨110⟩", "glide_plane": "{111}", "core": "In core", "form": "glide set, with the double-period reconstruction", "defect": "Se in place of P", "series": ["Substitutes for P, and its vacancy, at the 90° Shockley partial (In core; double period) in InP, by defect", "Se in place of P at the dislocations of InP, by dislocation"], "definition": "The defect's energy in the perfect crystal less that at its best place found at the core, each over the same cell without it, so that a positive value means attraction. The defect is defined by the atoms added and removed, and may take any shape. The main value has the Fermi level 64% of the way up each method's own gap, which is about as near to the middle as the clean cores stay neutral in HSE06, and on each side the charge that HSE06 makes stable there, among those found. The cores' own bands keep their filling.", "cell": "A periodic cell of 576 atoms, 16.7 Å long along the line, has two straight dislocations of opposite sign, joined by a ribbon of intrinsic stacking fault. Each lies 20 Å from the nearest other, and the cell was strained to cancel its mean stress, except along the line. The two cores are chemically unlike, and can carry opposite charges, which shifts each one's electrostatic potential. One dislocation takes the defect.", "method": "Plane-wave PAW DFT in our DFT code, at 0 K, with no vibrations or spin–orbit coupling. Every run has a cutoff of 330 eV (the middle of its fade, and below the program's default for many elements) and Gaussian smearing of 0.01 eV. r²SCAN relaxed the structures, at its own lattice. The values in HSE06 and a dielectric-dependent r²SCAN hybrid (10.3% exact exchange, which is 1/ε∞ in r²SCAN) are single points on those. Each supercell's energy follows our DFT code's search for lower electronic states, magnetic ones included. The reference is a perfect supercell of 576 atoms with the same length along the line. Forces are under 0.02 eV/Å, at the k-point (¼, ¼, ¼). Charged cells have Kumagai and Oba's correction, with r²SCAN's static permittivity (a mean of 12.7), and the two cells are aligned by the potential at the atoms farthest from the cores. A charge counts only where our own test finds its carriers bound to the defect, and not spread through the cell or along a core. A carrier that only a hybrid's own relaxation would trap is missed.", "search": "At the core the learned potential PET-MAD made 66 relaxations, from unlike sites and from random leaps. At each charge of the main search another learned potential relaxed 46 starts. DFT relaxed 23 structures: the lowest of those and some sites picked for their strain or bonding, and at other charges its own lowest and some with a bond opened. The perfect crystal was searched likewise, with 4 in DFT.", "known_errors": "This kind of calculation missed its small check against measurements. In Si, r²SCAN binds neutral O 44% and neutral B 90% more strongly than measured, and neutral Au 53% more weakly, though measurements average over sites. A weaker check of sites, mostly against images of nitride alloys, passed with 9 of 10: in eight cases in GaN, AlN and diamond (four from one experiment) r²SCAN puts the solute on the observed side of the core, as its size alone would, and in GaN it picks the dislocation that gathers more Al, but not the one that gathers more Mg. Binding energies in other hosts, and the charge levels, are unchecked. In 15 repeats, a cell with 1.8 times the atoms changed r²SCAN's binding by 0.025 eV (3%) on average, and by up to 0.08 eV (20%) for a charged dopant in GaAs. In 5, a longer line changed it by 0.016 eV (1%) on average. In 29 random cases, two searches from different seeds, one twice as wide and neither with exchanges of atoms, gave main values within 0.05 eV in 25. For a vacancy and an interstitial in SiC they differed by 0.6 and 0.7 eV (19 and 66%). In 6 cases the energy at some charge differed by over 0.1 eV, so the other charges and the levels are less sure. On 67 bindings in 14 semiconductors, r²SCAN in VASP differed by 0.024 eV (2%) on average, and at most by 0.18 eV (43%), for Cu in InP. That leaves out five in which VASP ended in another spin state, and those in which it gave no value. In 58 tests of r²SCAN, PBEsol and RPBE on small cells, these settings gave forces within 0.5% of those at 600 eV with the default cores.", "doubts": ["A charged defect's binding here includes the electrostatic potential of a charged line, which depends on the distance to the other core, and in a real crystal on its screening."], "charge": {"at_the_core": 1, "in_the_perfect_crystal": 1}, "binding_energy_eV": {"r²SCAN": 0.51, "HSE06": 0.53, "dielectric-dependent r²SCAN hybrid": 0.53}, "agreement": "All find attraction. They span 0.02 eV, or 4% of their mean size.", "by_charge": {"+3": {"r²SCAN at the core": "4 In at 2.69–2.83 Å, 0.0 μB, but not stable while the clean core is neutral, so the core itself may hold these carriers", "r²SCAN in the perfect crystal": "not calculated"}, "+2": {"r²SCAN at the core": "4 In at 2.68–2.83 Å, 1.0 μB, but not stable while the clean core is neutral, so the core itself may hold these carriers", "r²SCAN in the perfect crystal": "not calculated"}, "+1": {"r²SCAN at the core": "4 In at 2.69–2.83 Å, 0.0 μB", "r²SCAN in the perfect crystal": "4 In at 2.73 Å, 0.0 μB", "binding_eV": {"r²SCAN": 0.51, "HSE06": 0.53}}, "0": {"r²SCAN at the core": "leaves electrons in a band", "r²SCAN in the perfect crystal": "leaves electrons in a band"}, "−1": {"r²SCAN at the core": "leaves electrons in a band", "r²SCAN in the perfect crystal": "leaves electrons in a band"}}, "charge_levels": {"about": "Transitions between the charges that count, in eV above the perfect crystal's valence edge, so with no shallow, hydrogen-like ones. HSE06 has only the charges that r²SCAN makes stable in or near its gap, at the core or in the crystal. The core's are given only within the window in which the clean core stays neutral, as judged by the clean array's bands and by opening a bond to trap two carriers.", "r²SCAN": {"crystal's_gap": 1.03, "in_the_perfect_crystal": "none found", "window": [0.54, 1.03], "at_the_core": "none found", "binding_eV_with_the_Fermi_level_at_the_window's_ends": [0.51, 0.51]}, "HSE06": {"crystal's_gap": 1.36, "in_the_perfect_crystal": "none found", "window": [0.82, 1.35], "at_the_core": "none found", "binding_eV_with_the_Fermi_level_at_the_window's_ends": [0.53, 0.53]}}, "by_place": {"about": "r²SCAN's binding at each unlike place that it relaxed, with the charge +1 there and in the perfect crystal.", "columns": ["x from the core's middle (Å)", "y", "the clean site's volume (% over the crystal's)", "nearest atoms", "binding (eV)"], "rows": [[0.6, 0.0, 0.6, "4 In at 2.69–2.83 Å", 0.51], [-1.2, -0.1, 0.9, "4 In at 2.70–2.81 Å", 0.49], [-4.8, -0.1, -2.9, "4 In at 2.67–2.78 Å", 0.45], [-0.3, 3.4, -0.2, "4 In at 2.68–2.77 Å", 0.43], [-3.9, 3.5, -1.9, "4 In at 2.67–2.77 Å", 0.41], [-2.7, -3.2, 7.4, "4 In at 2.76–2.99 Å", 0.2], [-11.2, -10.3, 0.1, "4 In at 2.73–2.74 Å", -0.02, "between the dislocations"]]}, "structures_in_r²SCAN": {"about": "Of the main states. Atoms are given in Å from the guest, with z along the line, and at the core y normal to {111}. The crystal's nearest neighbours are 2.56 Å apart. A Löwdin charge depends on its basis, and suits only a comparison of the two places.", "clean_core": {"period_ang": 8.35, "in_8.35_ang_of_line": {"rings_of_3_4_5_or_7_atoms": {"5": 4, "7": 8}, "atoms_without_their_four_usual_neighbours": {"In bonded to 1 In and 3 P": 4}}, "shortest_and_longest_bonds_ang": {"In–P": [2.5, 2.69], "In–In": [2.79, 2.79]}, "least_and_greatest_bond_angle_deg": [94, 139]}, "at_the_core": {"ang_from_the_core's_middle": 0.6, "side": "level with its middle", "clean_site's_Voronoi_volume_percent_over_the_crystal's": 0.6, "clean_site's_neighbours": {"In": 4}, "electron's_potential_energy_at_the_clean_site_over_the_far_atoms'_eV": 0.45, "nearest_atoms": "4 In at 2.69–2.83 Å", "ang_off_its_site": 0.04, "host_atoms_that_moved_over_0.3_bonds": 0, "Lowdin_charge_e": -0.2, "moment_added_to_the_cell_muB": 0.0, "charge_correction_eV": 0.06, "atoms": ["Se 0.00 0.00 0.00", "In -1.60 1.04 1.90", "In 2.52 0.93 0.36", "In -0.77 -2.62 0.27", "In -0.25 1.13 -2.59", "P 0.39 -3.28 -1.90", "P 3.57 -0.01 -1.72", "P -0.92 3.48 -1.82", "P 0.39 -3.28 2.46", "In -4.03 1.02 0.53", "P 3.31 0.07 2.59", "In 2.93 -2.51 -1.76", "P -0.90 3.47 2.35", "P 2.58 3.47 0.29", "In 2.30 1.05 -3.67", "In 2.90 -2.48 2.46", "P -1.81 -0.02 -4.19"]}, "in_the_perfect_crystal": {"nearest_atoms": "4 In at 2.73 Å", "ang_off_its_site": 0.0, "host_atoms_that_moved_over_0.3_bonds": 0, "Lowdin_charge_e": -0.18, "moment_added_to_the_cell_muB": 0.0, "charge_correction_eV": 0.06, "atoms": ["Se 0.00 0.00 0.00", "In -1.29 0.91 2.23", "In -1.29 0.91 -2.23", "In 2.58 0.91 0.00", "In 0.00 -2.73 0.00", "P 0.01 -0.01 -4.19", "P 0.01 -0.01 4.20", "P 1.22 -3.42 -2.11", "P -1.21 3.44 -2.09", "P 3.63 -0.01 -2.11", "P 3.63 -0.01 2.11", "P -3.64 -0.01 2.09", "P -2.44 -3.42 0.00", "P -3.64 -0.01 -2.09", "P 2.41 3.44 0.00", "P 1.22 -3.42 2.11", "P -1.21 3.44 2.09"]}}, "run_times": ["r²SCAN relaxation of the host alone in the dipole's cell, with a search for lower electronic states, in our DFT code (576 atoms): 53 s on one H100.", "a search of a defect's sites and shapes, with the learned potential PET-MAD, 2 runs (576 atoms): 279 to 537 s each on 16 vCPUs (AMD EPYC).", "r²SCAN relaxation of the defect in the dipole's cell, with a search for lower electronic states, in our DFT code, 23 runs (576 atoms): 54 to 195 s each on one H100.", "relaxations with a learned potential, and not DFT, 8 runs (576 atoms): 3 to 9 s each on one shared H100.", "r²SCAN relaxation of the host after the guest has left, in the dipole's cell, with a search for lower electronic states, in our DFT code (576 atoms): 76 s on one H100.", "HSE06 single point of the defect in the dipole's cell, with a search for lower electronic states, in our DFT code, 2 runs (576 atoms): 140 to 142 s each on one H100.", "HSE06 single point of the host alone in the dipole's cell, with a search for lower electronic states, in our DFT code (576 atoms): 114 s on one H100.", "r²SCAN relaxation of carriers that the clean core traps, in the dipole's cell, with a search for lower electronic states, in our DFT code (576 atoms): 54 s on one H100.", "HSE06 single point of carriers that the clean core traps, in the dipole's cell, with a search for lower electronic states, in our DFT code (576 atoms): 113 s on one H200.", "r²SCAN relaxation of carriers that the clean core traps, in the dipole's cell, with a search for lower electronic states, in our DFT code (576 atoms): 85 s on one H200.", "dielectric-dependent r²SCAN hybrid single point of the defect in the dipole's cell, with a search for lower electronic states, in our DFT code (576 atoms): 178 s on one H100.", "dielectric-dependent r²SCAN hybrid single point of the host alone in the dipole's cell, with a search for lower electronic states, in our DFT code (576 atoms): 139 s on one H200.", "r²SCAN relaxation of the host alone in the perfect supercell, with a search for lower electronic states, in our DFT code (576 atoms): 46 s on one H100.", "r²SCAN relaxation of the defect in the perfect supercell, with a search for lower electronic states, in our DFT code, 4 runs (576 atoms): 55 to 66 s each on one H100.", "HSE06 single point of the defect in the perfect supercell, with a search for lower electronic states, in our DFT code (576 atoms): 143 s on one H100.", "HSE06 single point of the host alone in the perfect supercell, with a search for lower electronic states, in our DFT code (576 atoms): 111 s on one H200.", "dielectric-dependent r²SCAN hybrid single point of the defect in the perfect supercell, with a search for lower electronic states, in our DFT code (576 atoms): 184 s on one H100.", "dielectric-dependent r²SCAN hybrid single point of the host alone in the perfect supercell, with a search for lower electronic states, in our DFT code (576 atoms): 148 s on one H200."]}